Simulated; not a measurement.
{"property": "core-level binding energies and their shifts (XPS)", "surface": "bare W(110)", "species": "NF3 (nitrogen trifluoride), after a reaction on the surface. It is split into N (bonded to the surface's W) and 3 × F (bonded to the surface's W). Within the adsorbate 3 F–N bonds opened.", "structure_from": "r²SCAN+rVV10 in our DFT code relaxed it, after a search with a learned potential. That search was for the whole adsorbate and met this product on the way, so other products may lie lower, and the barrier to it wasn't calculated. In that functional it lies at -12.46 eV from the clean slab and the free adsorbate.", "series": ["Core levels of the products of the adsorption of fluorinating gases on bare W(110), changing the gas", "Core levels of the products of the adsorption of the compounds MF3 on bare W(110), changing the central atom M", "Core levels of the products of the adsorption of NF3 on the close-packed faces of bare metals, changing the metal", "Core levels of the products of the adsorption of NF3 on the metals, nitrides and oxides that meet in selective deposition, changing the surface"], "slab": "The slab was cut from the bulk crystal, with 4 atomic layers. The lowest 2 are held at the bulk's places. Here its cell has 64 W, N and 3 F in all, on 1.13 nm², which makes 0.88 of the added species per nm².", "definition": "A binding energy is the energy that takes one electron out of that atom's core shell, with the other electrons relaxed and the nuclei held, as in the main line of an X-ray photoelectron spectrum (XPS). It counts from the Fermi level. For a shift from a gas, the clean face's work function is added. A shift is this line less the other, so that a positive one is a higher binding energy. Its initial-state part is the change in the depth of the shell's Kohn–Sham level without a hole, and its final-state part is the rest, which is negative where the hole is better screened. Satellites, multiplets and vibrations are left out.", "method": "Plane-wave PAW DFT in VASP 6.6.1, in r²SCAN, RPBE and PBEsol, all on that one structure, with a cutoff of 450 eV, real-space projectors, Gaussian smearing of 0.15 eV, a Γ-centred 3×3 mesh, and the Coulomb kernel cut off across the vacuum. The PAW files are W_sv_GW, N_GW and F. Each energy is the difference of two self-consistent total energies, with and without the hole (ΔSCF). The hole is spherical and has no spin, and the rest of the core is frozen. The runs have no spin. The electron goes to the Fermi level. Our own classical correction, for a charge and its mirror image with the calculated dipole, takes out the repulsion of the hole's periodic images. Charges are Bader's, from critic2, and count the hole's own. They're only a rough guide to a shift, since a hole makes its atom's basin swell, and the border between two atoms of one element moves easily. So a species' gain of Bader electrons overstates what the hole draws from the slab, most of all where its atom is bonded to the surface. A bond here is a distance within about 0.4 Å of the sum of two covalent radii.", "scale": "The calculation gives only differences, so each functional is made to match one measured line of each element, which no shift depends on: F 1s at 694.31 eV in HF gas (as given by Beach, 1985); N 1s at 405.52 eV in NH3 gas (as given by Jana and Herbert, 2023); W 4f7/2 at 31.4 eV from the Fermi level in tungsten (as given by the X-Ray Data Booklet).", "known_errors": "Our lab check was on faces of metals, clean and with atoms or small molecules. r²SCAN missed 19 measured shifts of the substrate's own top atoms by 0.07 eV on average, or 20% of their mean size (RPBE by 0.06 eV and PBEsol by 0.06 eV), and by 0.1 at most, and had the right sign in 15 of the 15 of 0.2 eV or more. It missed 34 binding energies by 0.20 eV on average, or 0.05% (RPBE by 0.26 eV and PBEsol by 0.27 eV), and by 0.7 at most. In a change of those from one species or surface to another it missed by 0.29 eV, or 23% of the changes' mean size. That met our own marks. It had no case like this one, with such a species on this sort of substrate, so these values' errors may be larger. On the molecules by which we chose the PAW files, r²SCAN's shifts differed on average from those of all-electron PySCF, whose whole core relaxes, by 0.03 eV for F (3%; 8 molecules; 0.01 eV in the final-state part alone), 0.04 eV for N (1%; 8 molecules; 0.02 eV in the final-state part alone) and 0.07 eV for W (1%; 4 molecules; 0.03 eV in the final-state part alone). In tests on Al, Cu or Ru, a line moved by 0.02 eV on average and 0.07 at most with the holes twice as far apart, at the same coverage (6 holes, in PBEsol); by 0.01 eV on average and 0.02 at most with a finer k-mesh (6 holes, in PBEsol); by 0.04 eV on average and 0.14 at most with a cutoff of 600 eV and exact projectors (6 holes, in r²SCAN). At the top of a tall species the holes' distance moved one by 0.11 eV. No thicker slab of a metal was tested. No shift of a surface species from a free molecule was checked against measurements, and such a one also has the error of the face's vacuum level. The lines are for this coverage, and include the field of the species in the other cells. In three PBEsol tests outside metals, a quarter of the coverage moved a line by 0.14 to 0.37 eV, or 14 to 27% of the species' change to the vacuum level. A line also depends on its structure: bonds 0.02 Å shorter moved one molecule's Hf 4f by 0.22 eV.", "substrate": {"about": "Its own lines are of a hole in a supercell of 64 atoms of the bulk crystal, at the slab's calculated lattice. The scales' crystals have lattices of their own, so even a pure metal's line can differ a little from the one that sets its scale.", "binding_energy_eV": {"W 4f7/2": {"r²SCAN": 31.39, "RPBE": 31.39, "PBEsol": 31.39}}, "clean_face's_work_function_eV": {"r²SCAN": 4.92, "RPBE": 4.68, "PBEsol": 4.92}, "work_function_with_the_species_in_r²SCAN_eV": 5.02}, "lines": [{"line": "F 1s", "atom": "F1", "which_is": "F, bonded to 3 W of the surface", "atoms_like_it_with_itself": 2, "bond_lengths_ang": {"surface W": [2.12, 2.26, 2.31]}, "height_over_the_clean_face's_outermost_heavy_atom_ang": 1.5, "binding_energy_eV": {"r²SCAN": 685.02, "RPBE": 684.98, "PBEsol": 685.09}, "shifts": [{"from": "free NF3's F bonded to N", "eV": {"r²SCAN": -4.86, "RPBE": -4.93, "PBEsol": -4.76}, "initial-state_part_in_r²SCAN_eV": -0.99, "final-state_part_in_r²SCAN_eV": -3.87}], "in_r²SCAN": {"bader_charge_without_and_with_the_hole_e": [-0.73, -0.08], "species'_gain_of_bader_electrons_with_the_hole": 0.41, "correction_for_the_hole's_images_already_included_eV": 0.0}}, {"line": "N 1s", "atom": "N2", "which_is": "N, bonded to 3 W of the surface", "atoms_like_it_with_itself": 1, "bond_lengths_ang": {"surface W": [1.96, 2.0, 2.03]}, "height_over_the_clean_face's_outermost_heavy_atom_ang": 1.2, "binding_energy_eV": {"r²SCAN": 396.26, "RPBE": 396.38, "PBEsol": 396.58}, "shifts": [{"from": "free NF3's N bonded to 3 F", "eV": {"r²SCAN": -13.03, "RPBE": -12.82, "PBEsol": -12.63}, "initial-state_part_in_r²SCAN_eV": -7.44, "final-state_part_in_r²SCAN_eV": -5.59}], "in_r²SCAN": {"bader_charge_without_and_with_the_hole_e": [-1.28, -1.18], "species'_gain_of_bader_electrons_with_the_hole": 0.91, "correction_for_the_hole's_images_already_included_eV": 0.0}}, {"line": "F 1s", "atom": "F3", "which_is": "F, bonded to 2 W of the surface", "atoms_like_it_with_itself": 1, "bond_lengths_ang": {"surface W": [2.1, 2.15]}, "height_over_the_clean_face's_outermost_heavy_atom_ang": 1.7, "binding_energy_eV": {"r²SCAN": 684.29, "RPBE": 684.32, "PBEsol": 684.42}, "shifts": [{"from": "free NF3's F bonded to N", "eV": {"r²SCAN": -5.59, "RPBE": -5.59, "PBEsol": -5.44}, "initial-state_part_in_r²SCAN_eV": -1.77, "final-state_part_in_r²SCAN_eV": -3.82}], "in_r²SCAN": {"bader_charge_without_and_with_the_hole_e": [-0.72, -0.06], "species'_gain_of_bader_electrons_with_the_hole": 0.37, "correction_for_the_hole's_images_already_included_eV": -0.01}}, {"line": "W 4f7/2", "atom": "W4", "which_is": "surface W bonded to 10 W, and to 2 F of the species", "atoms_like_it_with_itself": 1, "bond_lengths_ang": {"W": "2.64 to 3.29", "species F": [2.1, 2.26]}, "height_over_the_clean_face's_outermost_heavy_atom_ang": 0.1, "binding_energy_eV": {"r²SCAN": 31.63, "RPBE": 31.62, "PBEsol": 31.63}, "shifts": [{"from": "the substrate's own line", "eV": {"r²SCAN": 0.23, "RPBE": 0.23, "PBEsol": 0.24}, "initial-state_part_in_r²SCAN_eV": 0.44, "final-state_part_in_r²SCAN_eV": -0.21}], "in_r²SCAN": {"bader_charge_without_and_with_the_hole_e": [0.44, -0.07], "correction_for_the_hole's_images_already_included_eV": 0.0}}, {"line": "W 4f7/2", "atom": "W5", "which_is": "surface W bonded to 10 W, and to N and F of the species", "atoms_like_it_with_itself": 2, "bond_lengths_ang": {"W": "2.68 to 3.29", "species N": [2.0], "species F": [2.31]}, "height_over_the_clean_face's_outermost_heavy_atom_ang": 0.1, "binding_energy_eV": {"r²SCAN": 31.51, "RPBE": 31.49, "PBEsol": 31.49}, "shifts": [{"from": "the substrate's own line", "eV": {"r²SCAN": 0.12, "RPBE": 0.1, "PBEsol": 0.09}, "initial-state_part_in_r²SCAN_eV": 0.28, "final-state_part_in_r²SCAN_eV": -0.16}], "in_r²SCAN": {"bader_charge_without_and_with_the_hole_e": [0.55, 0.02], "range_of_the_like_atoms'_initial-state_shifts_from_this_one_eV": [0.0, 0.08], "correction_for_the_hole's_images_already_included_eV": 0.0}}, {"line": "W 4f7/2", "atom": "W6", "which_is": "surface W bonded to 10 W, and to F of the species", "atoms_like_it_with_itself": 4, "bond_lengths_ang": {"W": "2.62 to 3.21", "species F": [2.12]}, "height_over_the_clean_face's_outermost_heavy_atom_ang": 0.0, "binding_energy_eV": {"r²SCAN": 31.39, "RPBE": 31.38, "PBEsol": 31.39}, "shifts": [{"from": "the substrate's own line", "eV": {"r²SCAN": 0.0, "RPBE": -0.01, "PBEsol": 0.0}, "initial-state_part_in_r²SCAN_eV": 0.13, "final-state_part_in_r²SCAN_eV": -0.13}], "in_r²SCAN": {"bader_charge_without_and_with_the_hole_e": [0.2, -0.36], "range_of_the_like_atoms'_initial-state_shifts_from_this_one_eV": [-0.02, 0.11], "correction_for_the_hole's_images_already_included_eV": 0.0}}, {"line": "W 4f7/2", "atom": "W7", "which_is": "surface W bonded to 10 W, and to N of the species", "atoms_like_it_with_itself": 1, "bond_lengths_ang": {"W": "2.63 to 3.23", "species N": [1.96]}, "height_over_the_clean_face's_outermost_heavy_atom_ang": 0.0, "binding_energy_eV": {"r²SCAN": 31.31, "RPBE": 31.3, "PBEsol": 31.31}, "shifts": [{"from": "the substrate's own line", "eV": {"r²SCAN": -0.08, "RPBE": -0.09, "PBEsol": -0.08}, "initial-state_part_in_r²SCAN_eV": 0.05, "final-state_part_in_r²SCAN_eV": -0.13}], "in_r²SCAN": {"bader_charge_without_and_with_the_hole_e": [0.46, -0.09], "correction_for_the_hole's_images_already_included_eV": 0.0}}], "agreement_of_the_functionals": {"shifts_whose_sign_they_agree_on": 4, "shifts_whose_sign_they_disagree_on": 0, "other_shifts_within_0.1_eV_of_zero_in_one_or_more": 3, "their_mean_span": "0.11 eV, or 3% of the shifts' mean size"}, "clean_face's_top_atoms'_binding_energies_in_r²SCAN_eV": ["W bonded to 10 W, 0.0 Å deep: 31.16", "W bonded to 14 W, 2.2 Å deep: 31.40"], "structure": {"about": "In Å, with z along the outward normal. The atoms with lines are numbered, and the rest of the species and the slab's nearest atoms follow.", "cell_ang": [[10.951, 0.0, 0.0], [-3.65, 10.325, 0.0], [0.0, 0.0, 19.0]], "atoms": ["F1 0.00 0.00 0.00", "N2 -1.02 2.65 -0.32", "F3 -2.87 -0.61 0.21", "W4 -1.55 -0.87 -1.40", "W5 0.40 1.78 -1.42", "W6 1.27 -0.87 -1.46", "W7 -2.45 1.91 -1.45", "F -1.88 5.23 -0.02", "W -0.54 4.30 -1.39", "W -4.26 -0.76 -1.42", "W -1.55 6.97 -1.46", "W -3.45 4.43 -1.47", "W -1.50 3.07 -3.62", "W -0.69 -3.36 -1.52", "W 0.32 -2.08 -3.64", "W 3.09 1.78 -1.49", "W 2.14 0.47 -3.64", "W 3.97 -0.81 -1.48", "W -2.44 -2.09 -3.65", "W 1.24 3.07 -3.65", "W -0.60 0.48 -3.60", "W -5.17 1.80 -1.48", "W -3.34 0.47 -3.63", "W -4.25 3.07 -3.65", "W 3.05 -2.10 -3.65", "W 2.13 4.35 -1.50", "W -3.37 -3.42 -1.52"]}, "run_times": ["the ground state of a slab in VASP, in PBEsol and then RPBE and then r²SCAN (68 atoms): 7,692 s on 16 vCPUs (AMD EPYC).", "a core hole of a slab in VASP, in PBEsol and then RPBE and then r²SCAN, 7 runs (68 atoms): 3,112 to 10,533 s each on 16 vCPUs (AMD EPYC, Intel Xeon)."]}